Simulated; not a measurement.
{"material": "amorphous Pr₀.₉Sc₀.₁O₁.₅ on GaN", "family": "amorphous insulators on GaN and silicon carbide", "design": {"channel": "GaN", "host": "Pr", "guest": "Sc", "share": 0.1, "nitrogen": 0}, "what": "one periodic stack of amorphous Pr₀.₉Sc₀.₁O₁.₅ and GaN(0001), with two interfaces", "formula": "Ga120Pr36Sc4H18N120O69", "method": "Quenched from the melt with the learned potential PET-MAD, and partly relaxed in r²SCAN (our DFT code) with the channel's inner planes held. The barriers use this stack's line-up, HSE06 edges for the channel, and dielectric-dependent PBE0 edges for the vibrating glass. The channel is two mirrored halves, whose backs are capped with hydrogen and face each other across a gap.", "check_against_measurements": {"summary": "Barriers for holes were compared with 18 photoemission values from three groups, mostly of simple oxides on GaN. A change of insulator within one group's values was 0.63 eV off, against 1.03 eV for predicting no change, but among the metal oxides alone it was hardly better than predicting no change. Barriers for electrons failed the same check (1.6 eV off, no better than no change), and oxynitrides, the interface's own dipole and the other properties are unchecked.", "properties": {"barrier for holes": {"bar": "missed, with an error in a change of 0.63 eV, where 0.5 was allowed and predicting no change gives 1.03", "least_change_taken_as_resolved": "0.65 eV"}}, "failed": {"barrier for electrons": "an error in a change of 1.63 eV, against a bar of 0.50 and 1.60 for predicting no change"}}, "known_limit": "Against 12 measured cases on GaN and SiC, ten of this method's conduction edges were within about 0.8 eV, as often high as low. MgO's was about 3 eV too low, and that of an oxide of Al and Ti 1.5 eV too high. So a change in the barrier for electrons between insulators was no better than predicting none. Where our DFT code holds a lanthanide's 4f shell in the core, it uses pslibrary's PAW files with an added f projector. That projector was set by agreement with VASP, so a repeat in VASP isn't wholly independent.", "caveats": ["The learned potential treated Pr as La. DFT has Pr with its 4f shell in the core, so the edges leave out any 4f levels.", "By our own rule, a cell is partly crystallised if its cations' strongest Bragg peak is over half a perfect crystal's. Glassy ones have 0.15 to 0.4 of it, and some lie between.", "The hybrid's gaps of these glasses can miss those of real films by about 2 eV either way. Silica's is 9.9 eV against a measured 8.9 (Afanas'ev and Stesmans, 2000), and MgO's barriers on GaN are 2.3 eV for holes and 0.1 for electrons, against a measured 1.2 and 2.8 (Supardan and colleagues, 2019)."], "quench_ps": 13.8, "partly_crystallised": false, "strongest_bragg_peak_of_the_cations": 0.436, "barriers_ev": {"electrons": 1.262, "holes": 0.541}, "r2scan_gap_at_one_k_point_ev": 2.327, "largest_force_left_ev_angstrom": 0.159, "structure_from_learned_potential": {"lattice_angstrom": [[9.567, 5.524, 0.0], [-9.567, 5.524, 0.0], [0.0, 0.0, 48.294]], "sites_fractional": [["Ga", 0.0013, 0.5007, 0.5806], ["Ga", 0.1622, 0.8293, 0.5822], ["Ga", 0.0081, 0.0001, 0.5793], ["Ga", 0.1716, 0.3318, 0.5804], ["Ga", 0.3315, 0.6626, 0.5816], ["Ga", 0.3402, 0.164, 0.5819], ["Ga", 0.5015, 0.4966, 0.582], ["Ga", 0.6657, 0.8308, 0.5718], ["Ga", 0.4977, 0.9965, 0.5791], ["Ga", 0.6731, 0.333, 0.5816], ["Ga", 0.8331, 0.6731, 0.5814], ["Ga", 0.8373, 0.1615, 0.5812], ["N", 0.1683, 0.666, 0.5678], ["N", 0.3299, 0.9952, 0.5677], ["N", 0.1745, 0.1677, 0.5672], ["N", 0.337, 0.4996, 0.5681], ["N", 0.4977, 0.8289, 0.5668], ["N", 0.5048, 0.332, 0.5684], ["N", 0.664, 0.6626, 0.5669], ["N", 0.8366, 0.9963, 0.567], ["N", 0.6703, 0.1639, 0.5681], ["N", 0.8345, 0.5041, 0.5685], ["N", 0.0005, 0.8315, 0.5669], ["N", 0.0018, 0.3313, 0.5684], ["Ga", 0.1668, 0.667, 0.5274], ["Ga", 0.3316, 0.9994, 0.5272], ["Ga", 0.1687, 0.1674, 0.527], ["Ga", 0.3341, 0.5002, 0.5274], ["Ga", 0.4972, 0.8324, 0.5258], ["Ga", 0.5004, 0.3327, 0.5277], ["Ga", 0.6664, 0.6634, 0.526], ["Ga", 0.8359, 0.0019, 0.5259], ["Ga", 0.6675, 0.167, 0.5273], ["Ga", 0.8334, 0.5005, 0.5276], ["Ga", 0.0005, 0.8327, 0.5269], ["Ga", 0.0007, 0.3336, 0.5274], ["N", 0.0, 0.5, 0.5139], ["N", 0.1667, 0.8333, 0.5139], ["N", 0.0, 0.0, 0.5139], ["N", 0.1667, 0.3333, 0.5139], ["N", 0.3333, 0.6667, 0.5139], ["N", 0.3333, 0.1667, 0.5139], ["N", 0.5, 0.5, 0.5139], ["N", 0.6667, 0.8333, 0.5139], ["N", 0.5, 0.0, 0.5139], ["N", 0.6667, 0.3333, 0.5139], ["N", 0.8333, 0.6667, 0.5139], ["N", 0.8333, 0.1667, 0.5139], ["Ga", 0.0, 0.5, 0.4734], ["Ga", 0.1667, 0.8333, 0.4734], ["Ga", 0.0, 0.0, 0.4734], ["Ga", 0.1667, 0.3333, 0.4734], ["Ga", 0.3333, 0.6667, 0.4734], ["Ga", 0.3333, 0.1667, 0.4734], ["Ga", 0.5, 0.5, 0.4734], ["Ga", 0.6667, 0.8333, 0.4734], ["Ga", 0.5, 0.0, 0.4734], ["Ga", 0.6667, 0.3333, 0.4734], ["Ga", 0.8333, 0.6667, 0.4734], ["Ga", 0.8333, 0.1667, 0.4734], ["N", 0.1667, 0.6667, 0.4602], ["N", 0.3333, 1.0, 0.4602], ["N", 0.1667, 0.1667, 0.4602], ["N", 0.3333, 0.5, 0.4602], ["N", 0.5, 0.8333, 0.4602], ["N", 0.5, 0.3333, 0.4602], ["N", 0.6667, 0.6667, 0.4602], ["N", 0.8333, 1.0, 0.4602], ["N", 0.6667, 0.1667, 0.4602], ["N", 0.8333, 0.5, 0.4602], ["N", 0.0, 0.8333, 0.4602], ["N", 1.0, 0.3333, 0.4602], ["Ga", 0.1667, 0.6667, 0.4196], ["Ga", 0.3333, 1.0, 0.4196], ["Ga", 0.1667, 0.1667, 0.4196], ["Ga", 0.3333, 0.5, 0.4196], ["Ga", 0.5, 0.8333, 0.4196], ["Ga", 0.5, 0.3333, 0.4196], ["Ga", 0.6667, 0.6667, 0.4196], ["Ga", 0.8333, 1.0, 0.4196], ["Ga", 0.6667, 0.1667, 0.4196], ["Ga", 0.8333, 0.5, 0.4196], ["Ga", 0.0, 0.8333, 0.4196], ["Ga", 1.0, 0.3333, 0.4196], ["N", 0.0, 0.5, 0.4064], ["N", 0.1667, 0.8333, 0.4064], ["N", 0.0, 0.0, 0.4064], ["N", 0.1667, 0.3333, 0.4064], ["N", 0.3333, 0.6667, 0.4064], ["N", 0.3333, 0.1667, 0.4064], ["N", 0.5, 0.5, 0.4064], ["N", 0.6667, 0.8333, 0.4064], ["N", 0.5, 0.0, 0.4064], ["N", 0.6667, 0.3333, 0.4064], ["N", 0.8333, 0.6667, 0.4064], ["N", 0.8333, 0.1667, 0.4064], ["Ga", 0.0, 0.5, 0.3659], ["Ga", 0.1667, 0.8333, 0.3659], ["Ga", 0.0, 0.0, 0.3659], ["Ga", 0.1667, 0.3333, 0.3659], ["Ga", 0.3333, 0.6667, 0.3659], ["Ga", 0.3333, 0.1667, 0.3659], ["Ga", 0.5, 0.5, 0.3659], ["Ga", 0.6667, 0.8333, 0.3659], ["Ga", 0.5, 0.0, 0.3659], ["Ga", 0.6667, 0.3333, 0.3659], ["Ga", 0.8333, 0.6667, 0.3659], ["Ga", 0.8333, 0.1667, 0.3659], ["N", 0.1667, 0.6667, 0.3526], ["N", 0.3333, 1.0, 0.3526], ["N", 0.1667, 0.1667, 0.3526], ["N", 0.3333, 0.5, 0.3526], ["N", 0.5, 0.8333, 0.3526], ["N", 0.5, 0.3333, 0.3526], ["N", 0.6667, 0.6667, 0.3526], ["N", 0.8333, 1.0, 0.3526], ["N", 0.6667, 0.1667, 0.3526], ["N", 0.8333, 0.5, 0.3526], ["N", 0.0, 0.8333, 0.3526], ["N", 1.0, 0.3333, 0.3526], ["H", 0.3333, 1.0, 0.3315], ["H", 0.1667, 0.1667, 0.3315], ["H", 0.3333, 0.5, 0.3315], ["H", 0.5, 0.8333, 0.3315], ["H", 0.6667, 0.6667, 0.3315], ["H", 0.6667, 0.1667, 0.3315], ["H", 0.8333, 0.5, 0.3315], ["H", 0.0, 0.8333, 0.3315], ["H", 1.0, 0.3333, 0.3315], ["Ga", 0.0003, 0.506, 0.9972], ["Ga", 0.1706, 0.8373, 0.9991], ["Ga", 0.9928, 0.9992, 0.9999], ["Ga", 0.1632, 0.3339, 0.0106], ["Ga", 0.3367, 0.6635, 0.9988], ["Ga", 0.3305, 0.1781, 0.002], ["Ga", 0.499, 0.498, 0.0088], ["Ga", 0.6614, 0.8373, 0.0021], ["Ga", 0.4996, 0.9999, 0.9973], ["Ga", 0.6666, 0.3328, 0.9985], ["Ga", 0.8258, 0.6631, 0.9977], ["Ga", 0.835, 0.1712, 0.0], ["N", 0.1695, 0.6676, 0.012], ["N", 0.3343, 0.0089, 0.0122], ["N", 0.1581, 0.1634, 0.0151], ["N", 0.3326, 0.4984, 0.0159], ["N", 0.4931, 0.8331, 0.0137], ["N", 0.5041, 0.3348, 0.0151], ["N", 0.6634, 0.6689, 0.0138], ["N", 0.831, 0.0026, 0.014], ["N", 0.6665, 0.1667, 0.0126], ["N", 0.8322, 0.5009, 0.0121], ["N", 0.9967, 0.8325, 0.0116], ["N", 0.999, 0.34, 0.0138], ["Ga", 0.1667, 0.6666, 0.0528], ["Ga", 0.334, 0.0001, 0.0531], ["Ga", 0.1655, 0.1633, 0.0556], ["Ga", 0.3342, 0.5026, 0.0565], ["Ga", 0.4986, 0.834, 0.0537], ["Ga", 0.5015, 0.3315, 0.0553], ["Ga", 0.6694, 0.6693, 0.0548], ["Ga", 0.8336, 0.001, 0.0541], ["Ga", 0.6657, 0.1659, 0.0531], ["Ga", 0.8332, 0.5002, 0.0528], ["Ga", 0.9999, 0.8327, 0.0528], ["Ga", 0.9961, 0.3343, 0.0549], ["N", 0.0, 0.5, 0.067], ["N", 0.1667, 0.8333, 0.067], ["N", 0.0, 0.0, 0.067], ["N", 0.1667, 0.3333, 0.067], ["N", 0.3333, 0.6667, 0.067], ["N", 0.3333, 0.1667, 0.067], ["N", 0.5, 0.5, 0.067], ["N", 0.6667, 0.8333, 0.067], ["N", 0.5, 0.0, 0.067], ["N", 0.6667, 0.3333, 0.067], ["N", 0.8333, 0.6667, 0.067], ["N", 0.8333, 0.1667, 0.067], ["Ga", 0.0, 0.5, 0.1076], ["Ga", 0.1667, 0.8333, 0.1076], ["Ga", 0.0, 0.0, 0.1076], ["Ga", 0.1667, 0.3333, 0.1076], ["Ga", 0.3333, 0.6667, 0.1076], ["Ga", 0.3333, 0.1667, 0.1076], ["Ga", 0.5, 0.5, 0.1076], ["Ga", 0.6667, 0.8333, 0.1076], ["Ga", 0.5, 0.0, 0.1076], ["Ga", 0.6667, 0.3333, 0.1076], ["Ga", 0.8333, 0.6667, 0.1076], ["Ga", 0.8333, 0.1667, 0.1076], ["N", 0.1667, 0.6667, 0.1208], ["N", 0.3333, 1.0, 0.1208], ["N", 0.1667, 0.1667, 0.1208], ["N", 0.3333, 0.5, 0.1208], ["N", 0.5, 0.8333, 0.1208], ["N", 0.5, 0.3333, 0.1208], ["N", 0.6667, 0.6667, 0.1208], ["N", 0.8333, 1.0, 0.1208], ["N", 0.6667, 0.1667, 0.1208], ["N", 0.8333, 0.5, 0.1208], ["N", 0.0, 0.8333, 0.1208], ["N", 1.0, 0.3333, 0.1208], ["Ga", 0.1667, 0.6667, 0.1613], ["Ga", 0.3333, 1.0, 0.1613], ["Ga", 0.1667, 0.1667, 0.1613], ["Ga", 0.3333, 0.5, 0.1613], ["Ga", 0.5, 0.8333, 0.1613], ["Ga", 0.5, 0.3333, 0.1613], ["Ga", 0.6667, 0.6667, 0.1613], ["Ga", 0.8333, 1.0, 0.1613], ["Ga", 0.6667, 0.1667, 0.1613], ["Ga", 0.8333, 0.5, 0.1613], ["Ga", 0.0, 0.8333, 0.1613], ["Ga", 1.0, 0.3333, 0.1613], ["N", 0.0, 0.5, 0.1746], ["N", 0.1667, 0.8333, 0.1746], ["N", 0.0, 0.0, 0.1746], ["N", 0.1667, 0.3333, 0.1746], ["N", 0.3333, 0.6667, 0.1746], ["N", 0.3333, 0.1667, 0.1746], ["N", 0.5, 0.5, 0.1746], ["N", 0.6667, 0.8333, 0.1746], ["N", 0.5, 0.0, 0.1746], ["N", 0.6667, 0.3333, 0.1746], ["N", 0.8333, 0.6667, 0.1746], ["N", 0.8333, 0.1667, 0.1746], ["Ga", 0.0, 0.5, 0.2151], ["Ga", 0.1667, 0.8333, 0.2151], ["Ga", 0.0, 0.0, 0.2151], ["Ga", 0.1667, 0.3333, 0.2151], ["Ga", 0.3333, 0.6667, 0.2151], ["Ga", 0.3333, 0.1667, 0.2151], ["Ga", 0.5, 0.5, 0.2151], ["Ga", 0.6667, 0.8333, 0.2151], ["Ga", 0.5, 0.0, 0.2151], ["Ga", 0.6667, 0.3333, 0.2151], ["Ga", 0.8333, 0.6667, 0.2151], ["Ga", 0.8333, 0.1667, 0.2151], ["N", 0.1667, 0.6667, 0.2284], ["N", 0.3333, 1.0, 0.2284], ["N", 0.1667, 0.1667, 0.2284], ["N", 0.3333, 0.5, 0.2284], ["N", 0.5, 0.8333, 0.2284], ["N", 0.5, 0.3333, 0.2284], ["N", 0.6667, 0.6667, 0.2284], ["N", 0.8333, 1.0, 0.2284], ["N", 0.6667, 0.1667, 0.2284], ["N", 0.8333, 0.5, 0.2284], ["N", 0.0, 0.8333, 0.2284], ["N", 1.0, 0.3333, 0.2284], ["H", 0.3333, 1.0, 0.2495], ["H", 0.1667, 0.1667, 0.2495], ["H", 0.3333, 0.5, 0.2495], ["H", 0.5, 0.8333, 0.2495], ["H", 0.6667, 0.6667, 0.2495], ["H", 0.6667, 0.1667, 0.2495], ["H", 0.8333, 0.5, 0.2495], ["H", 0.0, 0.8333, 0.2495], ["H", 1.0, 0.3333, 0.2495], ["O", 0.3514, 0.6114, 0.9634], ["O", 0.4953, 0.4881, 0.8996], ["Sc", 0.3792, 0.3976, 0.818], ["Pr", 0.1778, 0.2885, 0.7026], ["Pr", 0.0218, 0.3489, 0.6448], ["Pr", 0.7593, 0.6106, 0.7171], ["O", 0.9367, 0.8092, 0.7391], ["O", 0.6809, 0.0268, 0.7284], ["Pr", 0.3188, 0.5214, 0.877], ["Pr", 0.9362, 0.356, 0.8526], ["Pr", 0.6608, 0.12, 0.6437], ["O", 0.1201, 0.7368, 0.6794], ["O", 0.8698, 0.1904, 0.9624], ["O", 0.9987, 0.445, 0.8083], ["O", 0.0293, 0.0141, 0.6168], ["O", 0.9275, 0.1407, 0.7776], ["O", 0.5713, 0.2042, 0.9027], ["O", 0.995, 0.4976, 0.6189], ["O", 0.6307, 0.8674, 0.8567], ["Pr", 0.3152, 0.8326, 0.6468], ["Pr", 0.8091, 0.9339, 0.7541], ["O", 0.8441, 0.2171, 0.6761], ["O", 0.8449, 0.1339, 0.6191], ["Pr", 0.8062, 0.4999, 0.7982], ["Pr", 0.2066, 0.6598, 0.933], ["Pr", 0.9312, 0.6306, 0.6462], ["O", 0.356, 0.1639, 0.6209], ["O", 0.7923, 0.6618, 0.9607], ["O", 0.4246, 0.732, 0.907], ["O", 0.4946, 0.002, 0.9598], ["O", 0.4041, 0.7436, 0.7162], ["O", 0.7938, 0.8441, 0.9177], ["Pr", 0.0129, 0.7133, 0.8611], ["Pr", 0.4252, 0.1395, 0.9402], ["Pr", 0.8108, 0.325, 0.9303], ["O", 0.5186, 0.5022, 0.6203], ["O", 0.7244, 0.428, 0.6844], ["O", 0.1052, 0.7691, 0.9047], ["Pr", 0.8463, 0.9041, 0.6465], ["Pr", 0.5722, 0.6541, 0.9353], ["O", 0.0008, 0.503, 0.9593], ["O", 0.6439, 0.3165, 0.9609], ["O", 0.4588, 0.2918, 0.8398], ["O", 0.221, 0.8565, 0.7377], ["O", 0.3389, 0.8874, 0.7961], ["Pr", 0.4133, 0.576, 0.6521], ["Sc", 0.7997, 0.0016, 0.9436], ["O", 0.0653, 0.0817, 0.6721], ["O", 0.8608, 0.464, 0.8878], ["Pr", 0.2657, 0.1232, 0.8692], ["O", 0.1778, 0.8389, 0.9614], ["O", 0.7705, 0.6225, 0.8444], ["O", 0.6072, 0.82, 0.6604], ["Sc", 0.5806, 0.8779, 0.6983], ["Pr", 0.049, 0.1148, 0.814], ["O", 0.5028, 0.9991, 0.6795], ["Pr", 0.1655, 0.6262, 0.7156], ["O", 0.3303, 0.6601, 0.6199], ["O", 0.0358, 0.7014, 0.811], ["O", 0.2481, 0.3443, 0.7857], ["Pr", 0.2405, 0.6633, 0.813], ["Pr", 0.8481, 0.9642, 0.8754], ["Sc", 0.1918, 0.1658, 0.6372], ["O", 0.7758, 0.0885, 0.9081], ["Pr", 0.9917, 0.8282, 0.9367], ["O", 0.0442, 0.9521, 0.8572], ["O", 0.5224, 0.1567, 0.7665], ["O", 0.2047, 0.5014, 0.6769], ["Pr", 0.4557, 0.6056, 0.7532], ["Pr", 0.7739, 0.272, 0.7162], ["O", 0.5615, 0.5088, 0.7899], ["O", 0.8291, 0.4751, 0.7492], ["O", 0.6854, 0.3254, 0.6199], ["O", 0.3864, 0.9974, 0.8584], ["Pr", 0.3677, 0.2422, 0.7587], ["O", 0.411, 0.5853, 0.8299], ["O", 0.9889, 0.0226, 0.9614], ["O", 0.1515, 0.4201, 0.9127], ["O", 0.8221, 0.7106, 0.6187], ["O", 0.8788, 0.7643, 0.6792], ["O", 0.9098, 0.1431, 0.8457], ["O", 0.2045, 0.1215, 0.915], ["Pr", 0.155, 0.259, 0.9412], ["O", 0.1365, 0.8074, 0.6202], ["O", 0.8904, 0.8805, 0.7967], ["O", 0.4831, 0.9717, 0.6164], ["O", 0.2474, 0.6087, 0.764], ["Pr", 0.6587, 0.7368, 0.8189], ["O", 0.3945, 0.4117, 0.7261], ["Pr", 0.5387, 0.3482, 0.6493], ["Pr", 0.5298, 0.9575, 0.887], ["Pr", 0.449, 0.9249, 0.754], ["O", 0.0196, 0.3711, 0.7229], ["O", 0.7246, 0.3239, 0.8318], ["Pr", 0.484, 0.1159, 0.8165], ["O", 0.1844, 0.3264, 0.6189], ["O", 0.6539, 0.8491, 0.9646], ["O", 0.5891, 0.8169, 0.7789], ["O", 0.651, 0.7441, 0.7227], ["O", 0.1532, 0.5907, 0.8575], ["O", 0.2224, 0.3005, 0.8483], ["O", 0.3301, 0.2528, 0.9675], ["Pr", 0.6392, 0.4173, 0.8721], ["Pr", 0.1054, 0.8711, 0.7787], ["O", 0.2561, 0.0973, 0.7997], ["Pr", 0.0974, 0.9195, 0.7037], ["Pr", 0.0559, 0.3695, 0.77], ["O", 0.169, 0.1155, 0.7334], ["O", 0.3312, 0.3227, 0.6661]]}, "structure_after_r2scan": {"lattice_angstrom": [[9.567, 5.524, 0.0], [-9.567, 5.524, 0.0], [0.0, 0.0, 48.294]], "sites_fractional": [["Ga", 0.0014, 0.5024, 0.5819], ["Ga", 0.1653, 0.8316, 0.5829], ["Ga", 0.0105, 0.0015, 0.5802], ["Ga", 0.1719, 0.3332, 0.5807], ["Ga", 0.3328, 0.6641, 0.5818], ["Ga", 0.3409, 0.1654, 0.5819], ["Ga", 0.503, 0.4981, 0.5813], ["Ga", 0.6673, 0.832, 0.5729], ["Ga", 0.4987, 0.9977, 0.5795], ["Ga", 0.6729, 0.3306, 0.5814], ["Ga", 0.835, 0.6756, 0.5824], ["Ga", 0.839, 0.1626, 0.5823], ["N", 0.1687, 0.6665, 0.5681], ["N", 0.3315, 0.9971, 0.5676], ["N", 0.1754, 0.1695, 0.5672], ["N", 0.3377, 0.5007, 0.5679], ["N", 0.4992, 0.8299, 0.5668], ["N", 0.506, 0.333, 0.5681], ["N", 0.6667, 0.6647, 0.5668], ["N", 0.8386, 0.9978, 0.5673], ["N", 0.672, 0.163, 0.5678], ["N", 0.8348, 0.5051, 0.5689], ["N", 0.0026, 0.8329, 0.5672], ["N", 0.0022, 0.3332, 0.5687], ["Ga", 0.1666, 0.667, 0.5279], ["Ga", 0.3317, 0.9995, 0.5275], ["Ga", 0.1688, 0.1677, 0.5273], ["Ga", 0.3339, 0.5003, 0.5276], ["Ga", 0.4976, 0.8326, 0.5263], ["Ga", 0.5005, 0.3327, 0.5277], ["Ga", 0.6669, 0.6641, 0.5264], ["Ga", 0.8362, 0.0021, 0.5265], ["Ga", 0.6678, 0.1667, 0.5275], ["Ga", 0.8337, 0.501, 0.5282], ["Ga", 0.0007, 0.8329, 0.5274], ["Ga", 0.0005, 0.3339, 0.528], ["N", 0.0, 0.5, 0.5139], ["N", 0.1667, 0.8333, 0.5139], ["N", 0.0, 0.0, 0.5139], ["N", 0.1667, 0.3333, 0.5139], ["N", 0.3333, 0.6667, 0.5139], ["N", 0.3333, 0.1667, 0.5139], ["N", 0.5, 0.5, 0.5139], ["N", 0.6667, 0.8333, 0.5139], ["N", 0.5, 0.0, 0.5139], ["N", 0.6667, 0.3333, 0.5139], ["N", 0.8333, 0.6667, 0.5139], ["N", 0.8333, 0.1667, 0.5139], ["Ga", 0.0, 0.5, 0.4734], ["Ga", 0.1667, 0.8333, 0.4734], ["Ga", 0.0, 0.0, 0.4734], ["Ga", 0.1667, 0.3333, 0.4734], ["Ga", 0.3333, 0.6667, 0.4734], ["Ga", 0.3333, 0.1667, 0.4734], ["Ga", 0.5, 0.5, 0.4734], ["Ga", 0.6667, 0.8333, 0.4734], ["Ga", 0.5, 0.0, 0.4734], ["Ga", 0.6667, 0.3333, 0.4734], ["Ga", 0.8333, 0.6667, 0.4734], ["Ga", 0.8333, 0.1667, 0.4734], ["N", 0.1667, 0.6667, 0.4602], ["N", 0.3333, 1.0, 0.4602], ["N", 0.1667, 0.1667, 0.4602], ["N", 0.3333, 0.5, 0.4602], ["N", 0.5, 0.8333, 0.4602], ["N", 0.5, 0.3333, 0.4602], ["N", 0.6667, 0.6667, 0.4602], ["N", 0.8333, 1.0, 0.4602], ["N", 0.6667, 0.1667, 0.4602], ["N", 0.8333, 0.5, 0.4602], ["N", 0.0, 0.8333, 0.4602], ["N", 1.0, 0.3333, 0.4602], ["Ga", 0.1667, 0.6667, 0.4196], ["Ga", 0.3333, 1.0, 0.4196], ["Ga", 0.1667, 0.1667, 0.4196], ["Ga", 0.3333, 0.5, 0.4196], ["Ga", 0.5, 0.8333, 0.4196], ["Ga", 0.5, 0.3333, 0.4196], ["Ga", 0.6667, 0.6667, 0.4196], ["Ga", 0.8333, 1.0, 0.4196], ["Ga", 0.6667, 0.1667, 0.4196], ["Ga", 0.8333, 0.5, 0.4196], ["Ga", 0.0, 0.8333, 0.4196], ["Ga", 1.0, 0.3333, 0.4196], ["N", 0.0, 0.5, 0.4064], ["N", 0.1667, 0.8333, 0.4064], ["N", 0.0, 0.0, 0.4064], ["N", 0.1667, 0.3333, 0.4064], ["N", 0.3333, 0.6667, 0.4064], ["N", 0.3333, 0.1667, 0.4064], ["N", 0.5, 0.5, 0.4064], ["N", 0.6667, 0.8333, 0.4064], ["N", 0.5, 0.0, 0.4064], ["N", 0.6667, 0.3333, 0.4064], ["N", 0.8333, 0.6667, 0.4064], ["N", 0.8333, 0.1667, 0.4064], ["Ga", 0.0, 0.5, 0.3659], ["Ga", 0.1667, 0.8333, 0.3659], ["Ga", 0.0, 0.0, 0.3659], ["Ga", 0.1667, 0.3333, 0.3659], ["Ga", 0.3333, 0.6667, 0.3659], ["Ga", 0.3333, 0.1667, 0.3659], ["Ga", 0.5, 0.5, 0.3659], ["Ga", 0.6667, 0.8333, 0.3659], ["Ga", 0.5, 0.0, 0.3659], ["Ga", 0.6667, 0.3333, 0.3659], ["Ga", 0.8333, 0.6667, 0.3659], ["Ga", 0.8333, 0.1667, 0.3659], ["N", 0.1667, 0.6667, 0.3526], ["N", 0.3333, 1.0, 0.3526], ["N", 0.1667, 0.1667, 0.3526], ["N", 0.3333, 0.5, 0.3526], ["N", 0.5, 0.8333, 0.3526], ["N", 0.5, 0.3333, 0.3526], ["N", 0.6667, 0.6667, 0.3526], ["N", 0.8333, 1.0, 0.3526], ["N", 0.6667, 0.1667, 0.3526], ["N", 0.8333, 0.5, 0.3526], ["N", 0.0, 0.8333, 0.3526], ["N", 1.0, 0.3333, 0.3526], ["H", 0.3333, 1.0, 0.3315], ["H", 0.1667, 0.1667, 0.3315], ["H", 0.3333, 0.5, 0.3315], ["H", 0.5, 0.8333, 0.3315], ["H", 0.6667, 0.6667, 0.3315], ["H", 0.6667, 0.1667, 0.3315], ["H", 0.8333, 0.5, 0.3315], ["H", 0.0, 0.8333, 0.3315], ["H", 1.0, 0.3333, 0.3315], ["Ga", 0.0001, 0.505, 0.9964], ["Ga", 0.168, 0.8342, 0.9987], ["Ga", 0.9933, 0.9988, 0.9994], ["Ga", 0.1645, 0.3348, 0.0097], ["Ga", 0.336, 0.6633, 0.998], ["Ga", 0.3316, 0.181, 0.0018], ["Ga", 0.495, 0.4923, 0.0054], ["Ga", 0.6599, 0.836, 0.0012], ["Ga", 0.497, 0.0002, 0.996], ["Ga", 0.67, 0.3337, 0.9982], ["Ga", 0.8242, 0.6624, 0.9973], ["Ga", 0.8358, 0.1703, 0.999], ["N", 0.1691, 0.6659, 0.012], ["N", 0.3319, 0.0086, 0.0118], ["N", 0.1582, 0.1635, 0.0149], ["N", 0.3334, 0.499, 0.0156], ["N", 0.4923, 0.8342, 0.0131], ["N", 0.5067, 0.3343, 0.0151], ["N", 0.6594, 0.6658, 0.0131], ["N", 0.8308, 0.0015, 0.0136], ["N", 0.6668, 0.1654, 0.012], ["N", 0.8339, 0.5019, 0.0121], ["N", 0.9956, 0.832, 0.0118], ["N", 0.9989, 0.3389, 0.0135], ["Ga", 0.1667, 0.6661, 0.0525], ["Ga", 0.3337, 0.0002, 0.0526], ["Ga", 0.1652, 0.1633, 0.0553], ["Ga", 0.335, 0.5029, 0.0558], ["Ga", 0.4982, 0.8342, 0.0531], ["Ga", 0.5021, 0.3326, 0.0549], ["Ga", 0.6679, 0.6681, 0.0539], ["Ga", 0.8334, 0.0007, 0.0536], ["Ga", 0.6656, 0.1657, 0.0525], ["Ga", 0.8335, 0.5004, 0.0525], ["Ga", 0.9995, 0.8326, 0.0525], ["Ga", 0.9962, 0.3343, 0.0544], ["N", 0.0, 0.5, 0.067], ["N", 0.1667, 0.8333, 0.067], ["N", 0.0, 0.0, 0.067], ["N", 0.1667, 0.3333, 0.067], ["N", 0.3333, 0.6667, 0.067], ["N", 0.3333, 0.1667, 0.067], ["N", 0.5, 0.5, 0.067], ["N", 0.6667, 0.8333, 0.067], ["N", 0.5, 0.0, 0.067], ["N", 0.6667, 0.3333, 0.067], ["N", 0.8333, 0.6667, 0.067], ["N", 0.8333, 0.1667, 0.067], ["Ga", 0.0, 0.5, 0.1076], ["Ga", 0.1667, 0.8333, 0.1076], ["Ga", 0.0, 0.0, 0.1076], ["Ga", 0.1667, 0.3333, 0.1076], ["Ga", 0.3333, 0.6667, 0.1076], ["Ga", 0.3333, 0.1667, 0.1076], ["Ga", 0.5, 0.5, 0.1076], ["Ga", 0.6667, 0.8333, 0.1076], ["Ga", 0.5, 0.0, 0.1076], ["Ga", 0.6667, 0.3333, 0.1076], ["Ga", 0.8333, 0.6667, 0.1076], ["Ga", 0.8333, 0.1667, 0.1076], ["N", 0.1667, 0.6667, 0.1208], ["N", 0.3333, 1.0, 0.1208], ["N", 0.1667, 0.1667, 0.1208], ["N", 0.3333, 0.5, 0.1208], ["N", 0.5, 0.8333, 0.1208], ["N", 0.5, 0.3333, 0.1208], ["N", 0.6667, 0.6667, 0.1208], ["N", 0.8333, 1.0, 0.1208], ["N", 0.6667, 0.1667, 0.1208], ["N", 0.8333, 0.5, 0.1208], ["N", 0.0, 0.8333, 0.1208], ["N", 1.0, 0.3333, 0.1208], ["Ga", 0.1667, 0.6667, 0.1613], ["Ga", 0.3333, 1.0, 0.1613], ["Ga", 0.1667, 0.1667, 0.1613], ["Ga", 0.3333, 0.5, 0.1613], ["Ga", 0.5, 0.8333, 0.1613], ["Ga", 0.5, 0.3333, 0.1613], ["Ga", 0.6667, 0.6667, 0.1613], ["Ga", 0.8333, 1.0, 0.1613], ["Ga", 0.6667, 0.1667, 0.1613], ["Ga", 0.8333, 0.5, 0.1613], ["Ga", 0.0, 0.8333, 0.1613], ["Ga", 1.0, 0.3333, 0.1613], ["N", 0.0, 0.5, 0.1746], ["N", 0.1667, 0.8333, 0.1746], ["N", 0.0, 0.0, 0.1746], ["N", 0.1667, 0.3333, 0.1746], ["N", 0.3333, 0.6667, 0.1746], ["N", 0.3333, 0.1667, 0.1746], ["N", 0.5, 0.5, 0.1746], ["N", 0.6667, 0.8333, 0.1746], ["N", 0.5, 0.0, 0.1746], ["N", 0.6667, 0.3333, 0.1746], ["N", 0.8333, 0.6667, 0.1746], ["N", 0.8333, 0.1667, 0.1746], ["Ga", 0.0, 0.5, 0.2151], ["Ga", 0.1667, 0.8333, 0.2151], ["Ga", 0.0, 0.0, 0.2151], ["Ga", 0.1667, 0.3333, 0.2151], ["Ga", 0.3333, 0.6667, 0.2151], ["Ga", 0.3333, 0.1667, 0.2151], ["Ga", 0.5, 0.5, 0.2151], ["Ga", 0.6667, 0.8333, 0.2151], ["Ga", 0.5, 0.0, 0.2151], ["Ga", 0.6667, 0.3333, 0.2151], ["Ga", 0.8333, 0.6667, 0.2151], ["Ga", 0.8333, 0.1667, 0.2151], ["N", 0.1667, 0.6667, 0.2284], ["N", 0.3333, 1.0, 0.2284], ["N", 0.1667, 0.1667, 0.2284], ["N", 0.3333, 0.5, 0.2284], ["N", 0.5, 0.8333, 0.2284], ["N", 0.5, 0.3333, 0.2284], ["N", 0.6667, 0.6667, 0.2284], ["N", 0.8333, 1.0, 0.2284], ["N", 0.6667, 0.1667, 0.2284], ["N", 0.8333, 0.5, 0.2284], ["N", 0.0, 0.8333, 0.2284], ["N", 1.0, 0.3333, 0.2284], ["H", 0.3333, 1.0, 0.2495], ["H", 0.1667, 0.1667, 0.2495], ["H", 0.3333, 0.5, 0.2495], ["H", 0.5, 0.8333, 0.2495], ["H", 0.6667, 0.6667, 0.2495], ["H", 0.6667, 0.1667, 0.2495], ["H", 0.8333, 0.5, 0.2495], ["H", 0.0, 0.8333, 0.2495], ["H", 1.0, 0.3333, 0.2495], ["O", 0.3491, 0.6106, 0.9625], ["O", 0.4867, 0.4862, 0.8989], ["Sc", 0.3798, 0.394, 0.8166], ["Pr", 0.2122, 0.3041, 0.7032], ["Pr", 0.0288, 0.3588, 0.6465], ["Pr", 0.7505, 0.6121, 0.7159], ["O", 0.9448, 0.8219, 0.7415], ["O", 0.6902, 0.0347, 0.7295], ["Pr", 0.3105, 0.5182, 0.8749], ["Pr", 0.9342, 0.364, 0.85], ["Pr", 0.6627, 0.1171, 0.6445], ["O", 0.1289, 0.7481, 0.6806], ["O", 0.8763, 0.1904, 0.9616], ["O", 0.0033, 0.4478, 0.8048], ["O", 0.0386, 0.0218, 0.6172], ["O", 0.9791, 0.1405, 0.7734], ["O", 0.5745, 0.2133, 0.9024], ["O", 0.9921, 0.5003, 0.6199], ["O", 0.6244, 0.8731, 0.8567], ["Pr", 0.3203, 0.8315, 0.6478], ["Pr", 0.8098, 0.93, 0.7568], ["O", 0.8435, 0.241, 0.6761], ["O", 0.8505, 0.1353, 0.62], ["Pr", 0.8127, 0.5087, 0.7941], ["Pr", 0.1941, 0.6533, 0.9311], ["Pr", 0.938, 0.6422, 0.6486], ["O", 0.3588, 0.1733, 0.6202], ["O", 0.792, 0.6639, 0.9606], ["O", 0.4163, 0.7294, 0.9061], ["O", 0.4814, 0.007, 0.9589], ["O", 0.4134, 0.7483, 0.7177], ["O", 0.7922, 0.8453, 0.9174], ["Pr", 0.0128, 0.7246, 0.8601], ["Pr", 0.4391, 0.1687, 0.9401], ["Pr", 0.8134, 0.3198, 0.9281], ["O", 0.5256, 0.5102, 0.6192], ["O", 0.7417, 0.4689, 0.6786], ["O", 0.1005, 0.7691, 0.9042], ["Pr", 0.8574, 0.9152, 0.6478], ["Pr", 0.5576, 0.6616, 0.9328], ["O", 0.9987, 0.4951, 0.9587], ["O", 0.6555, 0.3242, 0.9606], ["O", 0.4634, 0.3035, 0.8419], ["O", 0.2245, 0.8565, 0.739], ["O", 0.3386, 0.8994, 0.797], ["Pr", 0.4252, 0.5858, 0.6517], ["Sc", 0.8027, 0.0007, 0.9429], ["O", 0.0752, 0.1029, 0.6735], ["O", 0.8623, 0.4598, 0.8873], ["Pr", 0.2734, 0.1341, 0.8701], ["O", 0.1628, 0.8194, 0.9615], ["O", 0.7756, 0.6601, 0.8531], ["O", 0.6158, 0.8281, 0.6603], ["Sc", 0.591, 0.8802, 0.6999], ["Pr", 0.0455, 0.1049, 0.8164], ["O", 0.5031, 0.9954, 0.6795], ["Pr", 0.1762, 0.6341, 0.7166], ["O", 0.3352, 0.6632, 0.6198], ["O", 0.0338, 0.708, 0.8092], ["O", 0.2972, 0.3838, 0.7781], ["Pr", 0.2377, 0.6688, 0.8119], ["Pr", 0.8402, 0.9602, 0.8747], ["Sc", 0.1987, 0.1766, 0.6379], ["O", 0.7698, 0.0858, 0.9077], ["Pr", 0.9873, 0.826, 0.9366], ["O", 0.0501, 0.9638, 0.8573], ["O", 0.5448, 0.1639, 0.7675], ["O", 0.2169, 0.5139, 0.6768], ["Pr", 0.4632, 0.6121, 0.7542], ["Pr", 0.7887, 0.2745, 0.7191], ["O", 0.5876, 0.5188, 0.7925], ["O", 0.8093, 0.4721, 0.7458], ["O", 0.6799, 0.3093, 0.6189], ["O", 0.3867, 0.0059, 0.8586], ["Pr", 0.4106, 0.2673, 0.7569], ["O", 0.4026, 0.5814, 0.8279], ["O", 0.9946, 0.0238, 0.9609], ["O", 0.1446, 0.4185, 0.9117], ["O", 0.8278, 0.7203, 0.6192], ["O", 0.8895, 0.782, 0.6801], ["O", 0.9103, 0.149, 0.8459], ["O", 0.221, 0.1361, 0.9163], ["Pr", 0.1564, 0.2645, 0.9415], ["O", 0.1454, 0.814, 0.6205], ["O", 0.8791, 0.8776, 0.8004], ["O", 0.4831, 0.973, 0.6163], ["O", 0.2557, 0.6172, 0.7639], ["Pr", 0.6531, 0.7345, 0.8205], ["O", 0.4637, 0.4439, 0.7237], ["Pr", 0.5502, 0.3602, 0.6475], ["Pr", 0.5245, 0.9598, 0.8875], ["Pr", 0.4567, 0.9281, 0.7556], ["O", 0.0354, 0.3785, 0.7242], ["O", 0.728, 0.3427, 0.8302], ["Pr", 0.488, 0.1312, 0.8171], ["O", 0.1844, 0.3306, 0.6188], ["O", 0.6521, 0.8559, 0.9641], ["O", 0.5877, 0.8206, 0.7795], ["O", 0.661, 0.7607, 0.7224], ["O", 0.1492, 0.5914, 0.8564], ["O", 0.2208, 0.3031, 0.8458], ["O", 0.3427, 0.2834, 0.9694], ["Pr", 0.6458, 0.432, 0.8726], ["Pr", 0.1238, 0.8918, 0.7788], ["O", 0.2779, 0.1317, 0.7998], ["Pr", 0.1017, 0.9229, 0.7056], ["Pr", 0.0834, 0.3726, 0.77], ["O", 0.2263, 0.1374, 0.7292], ["O", 0.3441, 0.3386, 0.6649]]}, "definitions": "The barrier for holes is the channel's valence edge less the insulator's, and that for electrons is the insulator's conduction edge less the channel's. By our own rule, the glass's valence edge passes over one filled level for every 20 anions, which in oxides usually puts it 0.2 to 0.7 eV under the highest, and with nitrogen can put it further. Its conduction edge passes over up to as many empty levels that are spread over fewer than ten atoms.", "run_times": ["r²SCAN and HSE06 on the channel's crystal in our DFT code (4 atoms): 11 s on 16 vCPUs (Intel Xeon).", "melt, quench and vibrations of the glass with PET-MAD, 6 runs (95 atoms): 1,530 to 3,794 s each on 4 vCPUs (AMD EPYC).", "r²SCAN relaxation of the glass in our DFT code, 6 runs (95 atoms): 206 to 412 s each on 16 vCPUs (AMD EPYC).", "levels of the glass in our DFT code, once with HSE06 and twice with dielectric-dependent PBE0, 6 runs (95 atoms): 290 to 715 s each on 16 vCPUs (AMD EPYC, Intel Xeon).", "melt and quench of the insulator on the channel with PET-MAD, 10 runs (277 atoms): 721 to 3,593 s each on 16 vCPUs (AMD EPYC, Intel Xeon).", "r²SCAN relaxation of the stack in our DFT code, 10 runs (367 atoms): 725 to 1,431 s each on 16 vCPUs (Intel Xeon)."]}